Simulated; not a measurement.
{"formula": "Ba4MnTaO8", "space_group": "Cmmm", "property": "lattice thermal conductivity", "of": {"temperature_K": 300}, "method": {"name": "harmonic phonons by finite displacements in r²SCAN+U", "program": "Our DFT code for the forces and phonopy 4.13 for the interpolation, with our own scripts for the force constants and sums", "known_error": "In our tests of r²SCAN, 11 of 136 crystals with a measured structure had an imaginary mode, and in 7 crystals whose lowest mode was at 20i to 73i cm⁻¹, VASP's lay within 9 cm⁻¹ of it."}, "notes": ["Its magnetic state has less symmetry than its space group, as has any distortion that comes with it, which can split modes, and where it makes two kinds of one named point, the softer is listed.", "Wavevectors q are in the reciprocal axes of the conventional cell.", "The values leave out spin–orbit coupling.", "The remaining notes are on the crystal's structure and ground state.", "In our tests on oxides, the gap in r²SCAN with a U missed measured ones by 0.5 eV on average, and was about as often too wide as too narrow.", "r²SCAN+U can choose the wrong magnetic order, or give one to a crystal that really has none."], "structure": {"cell": {"a": 5.821, "b": 13.144, "c": 5.808}, "sites": [["Ba", "4i", 0, 0.3541, 0], ["Ba", "4j", 0, 0.1431, 0.5], ["Mn", "2a", 0, 0, 0], ["Ta", "2c", 0.5, 0, 0.5], ["O", "4i", 0, 0.1477, 0], ["O", "4j", 0, 0.3464, 0.5], ["O", "8o", 0.2592, 0, 0.2582]], "relaxed_in": "r²SCAN+U (U = 1.7 eV on Mn)", "starting_structure": "a calculated one, made by putting other elements into a structure from the Materials Project or the Crystallography Open Database and relaxing it with the learned potential PET-OMat"}, "values": {"conductivity_W_per_m_K": null}, "ground_state": {"method": "r²SCAN+U", "program": "our DFT code", "energy_above_hull_meV_per_atom": 0, "magnetic_order": "antiferromagnetic"}, "notes_on_the_results": {"notes": ["No conductivity was calculated, since the Boltzmann equation needs every phonon to be real.", "There are imaginary modes at 4 of the 8 wavevectors that were calculated. The lowest calculated mode is 73i cm⁻¹ at q = (0, 0, 1/2). It has 51% of its kinetic energy on O, 30% on Ta and 18% on Ba, and moves the atoms mostly along a. O moves furthest. So the crystal would distort at 0 K, unless zero-point motion prevents it. Heat can make such a structure stable, which harmonic phonons can't show."]}, "run_times": {"this_property": ["Our DFT code, r²SCAN+U single point, 119 runs (spin-polarised): from 29 s (28 atoms, 64 k-points) to 2.4 min (56 atoms, 32 k-points) on 16 vCPUs (AMD EPYC), summing to 2.8 h.", "Our DFT code, PBEsol+U single point, 2 runs (28 atoms, 24 k-points, spin-polarised): 27 to 30 s each on 4 vCPUs (AMD EPYC).", "Our DFT code, PBEsol+U single point (28 atoms, 96 k-points, spin-polarised): 23 s on 16 vCPUs (AMD EPYC).", "Our DFT code, PBEsol+U search for the lowest filling of the orbitals (28 atoms, 9 k-points, spin-polarised, light settings): 12 s on 4 vCPUs (AMD EPYC).", "Our DFT code, PBEsol+U relaxation (28 atoms, 24 k-points, spin-polarised, 5 steps): 21 s on 16 vCPUs (AMD EPYC).", "Our DFT code, PBEsol+U single point with band energies, 2 runs (28 atoms, 96 k-points, spin-polarised): 24 s (bands at 10 k-points) and 28 s (bands at 67 k-points) on 16 vCPUs (AMD EPYC).", "Our DFT code, PBEsol+U DFPT permittivity and Born charges with their ground state (28 atoms, 60 k-points, further k-points of its own for the field's response, spin-polarised): 2.5 min on 16 vCPUs (AMD EPYC).", "phonopy, phonon spectrum and thermal properties from given force constants (14 atoms): 4 s on 4 vCPUs (AMD EPYC).", "phonopy, phonon density of states from given force constants (14 atoms): 2 s on 4 vCPUs (AMD EPYC).", "Together these used 46 vCPU-hours."]}}